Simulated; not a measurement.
{"formula": "NiCo(PO4)2", "space_group": "P2_1/m", "property": "magnetic ground state among collinear orders", "method": {"name": "r²SCAN+U (U = 2.4 eV on Ni and 2.3 eV on Co)", "program": "dft", "known_error": "On oxides and halides with a U in our tests, it told rightly whether a magnet has a net moment or is an antiferromagnet in 158 of 184, missed measured ordered moments by 0.3 μB on average, and gave an order to 10 of 11 that really have none. Its competing phases and elements may have used one too. Put on one zero, their energies agreed within 0.13 meV per atom in nine of ten, but about one magnetic run in fifty ended in another state."}, "notes": ["The moments are spins alone, and a site's is that within a sphere whose radius is about 0.4 of its atom's shortest bond.", "A label such as O1 counts that element's sites, in the structure's order.", "In our tests on oxides, the gap in r²SCAN with a U missed measured ones by 0.5 eV on average, and was about as often too wide as too narrow."], "caution": "Some of these results are doubtful; see the notes after them.", "values": {"magnetic_order": "antiferromagnetic", "kind_of_order_is_decided_in_this_method": false, "net_moment_μB_per_formula_unit": 0.0, "site_moments_μB": {"Ni": [1.26, -1.26], "Co": [3.02, -3.02], "O1": [0.08, -0.08], "O2": [0.08, -0.08], "O3": [0.11, -0.11], "O4": [0.07, -0.07], "O5": [0.09, -0.09], "O6": [0.05, -0.05]}, "list_of_orders": [{"order": "spins opposed in none of the Co–Ni pairs at 3.69 Å, all at 3.80 Å, all at 5.05 Å and none at 5.16 Å", "energy_meV_per_magnetic_atom": -13.1}, {"order": "spins opposed in none of the Co–Ni pairs at 3.69 Å, all at 3.80 Å, all at 5.05 Å and all at 5.16 Å", "energy_meV_per_magnetic_atom": -10.2}, {"order": "spins opposed in none of the Co–Ni pairs at 3.69 Å, all at 3.80 Å, none at 5.05 Å and none at 5.16 Å", "energy_meV_per_magnetic_atom": -9.9}, {"order": "the ground state's order (spins opposed in none of the Co–Ni pairs at 3.69 Å, all at 3.80 Å, none at 5.05 Å and all at 5.16 Å)", "energy_meV_per_magnetic_atom": -8.7}, {"order": "spins opposed in all of the Co–Ni pairs at 3.69 Å, all at 3.80 Å, none at 5.05 Å and none at 5.16 Å", "energy_meV_per_magnetic_atom": -4.7}, {"order": "parallel spins", "energy_meV_per_magnetic_atom": 0}, {"order": "Co opposed to Ni (spins opposed in all of the Co–Ni pairs at 3.69 Å, all at 3.80 Å, all at 5.05 Å and all at 5.16 Å)", "energy_meV_per_magnetic_atom": 2.2}]}, "structure": {"cell": {"a": 4.686, "b": 5.701, "c": 9.683, "beta": 91.11}, "sites": [["Ni", "2e", 0.0668, 0.25, 0.2204], ["Co", "2e", 0.4326, 0.25, 0.7243], ["P", "2e", 0.6062, 0.25, 0.4041], ["P", "2e", 0.8932, 0.25, 0.911], ["O", "2e", 0.2115, 0.25, 0.8915], ["O", "2e", 0.2821, 0.25, 0.3836], ["O", "2e", 0.6666, 0.25, 0.558], ["O", "2e", 0.8249, 0.25, 0.0648], ["O", "4f", 0.2466, 0.5395, 0.6699], ["O", "4f", 0.2628, 0.542, 0.1642]], "relaxed_in": "r²SCAN+U (U = 2.4 eV on Ni and 2.3 eV on Co)", "starting_structure": "a calculated one from the Alexandria database"}, "ground_state": {"method": "r²SCAN+U", "program": "dft", "energy_above_hull_meV_per_atom": 103}, "notes_on_the_results": {"notes": ["By their coarse meshes of k-points, the list's energies can be several meV off.", "Spins are opposed in half of the Co–Ni pairs at 3.73 Å and in all of the Co–Co pairs at 4.69 Å.", "This is the lowest state found from 27 collinear starts. The list's distances and energies, per Ni or Co atom, are from rougher runs with fewer k-points, on the structure relaxed from parallel spins. With the two compared states relaxed and with the full k-points, this state lies 49 meV per Ni or Co atom below parallel spins. The order that is lowest in the list has no final run to set against this one, so the pattern of the opposed spins is in doubt. The list leaves out further states, from −4.2 up. In the list, the states at −13.1, −10.2, 0 and +2.2 are metals.", "This order ends lower than in the list, after a relaxation that strains the crystal by up to 1.8% and shifts atoms by up to 0.10 Å.", "The electrons with a U may settle in several states, and this is the lowest that a search found in this cell."]}}